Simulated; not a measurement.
{"formula": "Sc5Rh4Ir", "space_group": "P4/mmm", "property": "orbital make-up of the electronic states", "method": {"name": "r²SCAN, with Löwdin's projections of the states", "program": "our DFT code", "known_error": "In our tests on 61 crystals, our DFT code and VASP agreed within 0.05 eV on a centre and 1 point on a share nine times in ten, but another choice of orbitals often changes a share by 10 to 60% of itself, and typically moves a centre by 0.1 eV, or by 0.3 for an early metal's d and 0.7 for a metal's p."}, "notes": ["Our DFT code projects the states on free atoms' orbitals, made orthogonal by Löwdin's method, and our own script averages over energy, so counts and shares are approximate.", "A shell's centre is the mean energy of the middle 80% of its filled states, over all its element's atoms, and its marks are the means around their 10% and 90% points. Its count includes its share of the bonds, so a formally empty shell has one too.", "Energies are from the Fermi level, and states are counted down to −12 eV, or −17 for Sc 3d. A shell may have gaps between its marks, so its centre is a mean and needn't be a level. Weight in a distant band can pull a mark far out, and the centre too.", "Densities of states are of both spins, and are converged to about 5%, except beside narrow peaks and in dips. Those at the Fermi level are averaged over about 0.1 eV, so beside a steep edge they take in its tail.", "The rest of the states lies in shells that aren't named, such as most elements' outer s, or in no orbital, as between the atoms. Most metals' empty p shells aren't projected on, so their neighbours' counts and shares take in part of that weight.", "The d shell of Sc is wide enough to take in part of the neighbours' states, so its weight in the filled states and at the Fermi level can be too high.", "These states are calculated without spin–orbit coupling, which would split Ir 5d."], "values": {"filled_shells": {"Sc 3d": {"electrons_per_atom": 1.8, "centre_eV": -2.82, "lower_mark_eV": -4.4, "upper_mark_eV": -0.8}, "Rh 4d": {"electrons_per_atom": 8.4, "centre_eV": -2.96, "lower_mark_eV": -4.1, "upper_mark_eV": -1.8}, "Ir 5d": {"electrons_per_atom": 8.1, "centre_eV": -3.22, "lower_mark_eV": -4.5, "upper_mark_eV": -1.9}}, "states_at_the_fermi_level_per_eV_per_atom": 0.26, "mean_states_per_eV_per_atom_in_ranges_from_the_fermi_level": {"−1.5 to 0 eV": 0.36, "−0.3 to 0 eV": 0.21, "0 to 0.3 eV": 0.34, "0 to 1.5 eV": 0.76}, "shares_at_the_fermi_level_percent": {"Sc 3d": 35, "Rh 4d": 34, "Ir 5d": 9, "the rest": 23}, "states_at_the_fermi_level_per_eV_per_atom_of_its_element": {"Sc 3d": 0.18, "Rh 4d": 0.22, "Ir 5d": 0.24}}, "structure": {"cell": {"a": 3.208, "c": 16.067}, "sites": [["Sc", "1a", 0, 0, 0], ["Sc", "2g", 0, 0, 0.1996], ["Sc", "2g", 0, 0, 0.3995], ["Rh", "2h", 0.5, 0.5, 0.0998], ["Rh", "2h", 0.5, 0.5, 0.299], ["Ir", "1d", 0.5, 0.5, 0.5]], "relaxed_in": "r²SCAN", "starting_structure": "a calculated one from the Alexandria database"}, "ground_state": {"method": "r²SCAN", "program": "our DFT code", "energy_above_hull_meV_per_atom": 4, "magnetic_order": "none"}, "notes_on_the_results": {"notes": ["Within 1.5 eV of the Fermi level the density of states, per eV and atom and averaged over about 0.1 eV, is highest (1.13) at the upper end of that range. Within 1.5 eV of the Fermi level it is lowest (0.19) at −0.25 eV."]}, "run_times": {"this_property": ["Our DFT code, r²SCAN single point with density of states (10 atoms, 363 k-points, 1,600-point k-mesh for the density of states): 16 s on 16 vCPUs (AMD EPYC)."]}}